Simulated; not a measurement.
{"formula": "Ba2CdBiP", "space_group": "P2_1/m", "property": "relaxed structure and formation energy", "method": {"name": "r²SCAN+rVV10", "program": "dft"}, "notes": ["A learned potential took the relaxation's first steps, and DFT finished it. No distortion of lower symmetry was looked for, except any that an order of spins or orbitals brings, so the crystal may be unstable against one.", "The values with spin–orbit coupling rest on a further run, with no atom moved. All the others leave it out.", "The hull is built from a list of measured and predicted phases of these elements, in the same method. Most of those were relaxed by a learned potential and then loosely by DFT, which in a few left the potential's cell as it was.", "Without spin–orbit coupling, which lowers free atoms of Tl, Pb, Bi and Po, the cohesive energy is too high.", "A label such as Ba1 counts that element's sites, in the structure's order.", "Our list of phases has no other structure of this formula, so none was compared.", "Without spin–orbit coupling, the gap in r²SCAN+rVV10 of a compound of Pb, Bi or Po can be far wider than the real one, as it is in PbTe and Bi₂Te₃.", "With spin–orbit coupling a gap in r²SCAN+rVV10 is usually too narrow, so it needn't be nearer the real one than the gap without."], "caution": "Some of these results are doubtful; see the notes after them.", "values": {"formation_energy_eV_per_atom": -1.002, "energy_above_hull_meV_per_atom": 18, "cohesive_energy_eV_per_atom": 3.38, "band_gap_eV": 0.63, "gap_is_direct": false, "least_direct_gap_eV": 0.69, "density_g_per_cm3": 5.72, "volume_Å3_per_atom": 36.41, "magnetic_order": "none", "formation_energy_with_spin_orbit_eV_per_atom": -0.995, "band_gap_with_spin_orbit_eV": 0.46, "least_direct_gap_with_spin_orbit_eV": 0.56, "dimensions_of_bonding": 3, "is_polar": false, "nearest_neighbours_Å": {"Cd–P": 2.47, "Cd–Bi": 2.9, "Ba–P": 3.06}, "neighbours": {"Ba1": "2 P at 3.18 Å (97° apart), 3 Cd (1 at 3.71 and 2 at 3.81 Å) and 3 Bi (2 at 3.74 and 1 at 3.81 Å) [1 more Bi at 4.42 Å]", "Ba2": "3 P (1 at 3.06 and 2 at 3.24 Å), 3 Cd (1 at 3.79 and 2 at 3.88 Å) and 2 Bi at 3.81 Å [1 more Bi at 4.24 Å]", "Cd": "1 P at 2.47 Å and 2 Bi at 2.90 Å", "Bi": "2 Cd at 2.90 Å (111° apart) and 5 Ba (2 at 3.74 and 3 at 3.81 Å) [1 more Ba at 4.24 Å]", "P": "1 Cd at 2.47 Å and 5 Ba (1 at 3.06, 2 at 3.18 and 2 at 3.24 Å) [PCdBa₅ octahedron, angles 83 to 100°]"}, "lowest_mixture_of_other_formulas": [{"formula": "Ba2CdBi2", "space_group": "Cmc2_1", "share_of_atoms": 0.5, "formation_energy_eV_per_atom": -0.953, "structure_is_by_analogy": true}, {"formula": "Ba2CdP2", "space_group": "Cmc2_1", "share_of_atoms": 0.5, "formation_energy_eV_per_atom": -1.088, "structure_is_by_analogy": true}], "energy_above_that_mixture_meV_per_atom": 18}, "structure": {"cell": {"a": 8.071, "b": 4.766, "c": 9.844, "beta": 105.96}, "sites": [["Ba", "2e", 0.1803, 0.25, 0.391], ["Ba", "2e", 0.227, 0.25, 0.9716], ["Cd", "2e", 0.5221, 0.25, 0.7315], ["Bi", "2e", 0.69, 0.25, 0.3047], ["P", "2e", 0.8391, 0.25, 0.8259]], "relaxed_in": "r²SCAN+rVV10", "before_relaxation": {"source": "a calculated one from the Alexandria database", "space_group": "P2_1/m", "cell": {"a": 8.23, "b": 4.803, "c": 10.05, "beta": 106.63}, "sites": [["Ba", "2e", 0.1824, 0.25, 0.389], ["Ba", "2e", 0.2222, 0.25, 0.9714], ["Cd", "2e", 0.519, 0.25, 0.735], ["Bi", "2e", 0.6957, 0.25, 0.3046], ["P", "2e", 0.836, 0.25, 0.8263]]}}, "notes_on_the_results": {"notes": ["With a gap as narrow as this crystal's, r²SCAN+rVV10 can put the wrong valley lowest, as it does in Ge.", "Through its 2 P, Ba1 shares an edge with 1 Ba, and corners with 6 Ba (Ba–P–Ba 97 to 168°). Through its 3 P, Ba2 shares edges with 3 Ba, and corners with 6 Ba (Ba–P–Ba 95 to 168°). That count leaves out Cd and Bi.", "The formation energy is relative to bcc Ba, hcp Cd, rhombohedral Bi and black P (measured enthalpies usually start from red P or else from white P, which lies higher).", "No moments survive from a start with parallel spins.", "The band gap is indirect, from Γ to a point near k = (0.27, 0.5, −0.18). The least direct gap lies at Γ. Here k is in the reciprocal axes of the conventional cell.", "Spin–orbit coupling changes the gap by at most a third, and on average narrows the direct gaps by under a third of the least one, so the bands are taken not to be inverted by it."], "on_the_method": {"known_error": "On compounds with a large volume per atom in our tests, it missed measured formation enthalpies by 0.06 eV per atom and volumes by 1.7% on average. Its competing phases and elements may have used any of our builds. Put on one zero, their energies agreed within 0.13 meV per atom in nine of ten, but about one magnetic run in fifty ended in another state."}}, "run_times": {"relaxation_and_ground_state": ["The learned potential PET-MAD, first guess at the structure, which DFT may not use (10 atoms): 11 s on 4 vCPUs (AMD EPYC).", "r²SCAN+rVV10 single point, 2 runs (10 atoms): 17 s (36 k-points) and 21 s (32 k-points, spin-polarised) on 4 vCPUs (Intel Xeon).", "r²SCAN+rVV10 single point (10 atoms, 128 k-points): 9 s on 16 vCPUs (Intel Xeon).", "r²SCAN+rVV10 relaxation, 2 runs (10 atoms): 15 s (48 k-points, 7 steps) and 18 s (120 k-points, 2 steps) on 16 vCPUs (Intel Xeon).", "r²SCAN+rVV10 single point with band energies, 2 runs (10 atoms, 72 k-points): 9 s (bands at 15 k-points) and 13 s (bands at 120 k-points) on 16 vCPUs (Intel Xeon).", "r²SCAN+rVV10 single point with band energies (10 atoms, 72 k-points, bands at 10 k-points): 27 s on 4 vCPUs (Intel Xeon).", "r²SCAN+rVV10+SOC single point with band energies, 2 runs (10 atoms, 36 k-points): 15 s (with a search for the band edges over many further k-points) and 20 s (bands at 14 k-points) on 16 vCPUs (Intel Xeon).", "Together these used 31 vCPU-minutes."]}}